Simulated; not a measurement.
{"formula": "CsPbAsO4", "space_group": "P2_1/m", "property": "point defect", "of": {"defect": "Pb vacancy"}, "method": {"name": "r²SCAN supercell at one k-point, searched from several starting structures in PBEsol, corrected for its size, and set against HSE06's band edges", "program": "VASP 6.6.1, with our DFT code for the band edges and the permittivity, and pydefect 0.10.1 for the correction"}, "notes": ["Charges from +2 to −2 were calculated, in a supercell of 56 atoms whose images lie 10.3 Å apart. There, at one mean-value k-point, away from Γ, VASP relaxed 15 defect structures with PBEsol, and then, with r²SCAN, the best at each charge that the defect held. A relaxation stops, often at its first step in the second functional, once it is predicted to gain under 4 meV more in the first or 8 meV in the second, and that gain is counted. One that runs out of steps may have up to 50 meV left. The size correction (after Kumagai and Oba) uses a static permittivity of 6.4 to 10.9 by axis.", "The band edges are HSE06's, by our DFT code, 4.7 eV apart. Aligned by the mean electrostatic potential, HSE06's valence-band top lies 0.54 eV below r²SCAN's, and its conduction-band bottom 0.23 eV above r²SCAN's, whose gap is 3.97 eV with the supercell's settings. These values leave out spin–orbit coupling, which narrows the ground state's gap by 0.23 eV. Unless it is said below, a deep level stays put while those edges move, so its depth changes by that edge's shift.", "The remaining notes are on the crystal's structure and ground state.", "The gap in r²SCAN is typically 20 to 30% too narrow, by our tests.", "With spin–orbit coupling a gap in r²SCAN is usually too narrow, so it needn't be nearer the real one than the gap without."], "caution": "Some of these results are doubtful; see the notes after them.", "structure": {"cell": {"a": 6.554, "b": 6.004, "c": 8.106, "beta": 111.72}, "sites": [["Cs", "2e", 0.1963, 0.25, 0.4604], ["Pb", "2e", 0.2837, 0.25, 0.9967], ["As", "2e", 0.7668, 0.25, 0.8188], ["O", "2e", 0.9143, 0.25, 0.6882], ["O", "2e", 0.9483, 0.25, 0.0346], ["O", "4f", 0.3977, 0.5214, 0.2165]], "relaxed_in": "r²SCAN", "starting_structure": "a calculated one from the Alexandria database"}, "values": {"stable_charges": null, "transition_levels": null, "formation_energy_with_fermi_level_at_valence_band_top_eV": null, "formation_energy_with_fermi_level_in_mid_gap_eV": null}, "ground_state": {"method": "r²SCAN", "program": "our DFT code", "energy_above_hull_meV_per_atom": 18, "magnetic_order": "none"}, "notes_on_the_results": {"notes": ["The defect's levels aren't settled, since at a charge of 0 the whole cell rearranged. Started from the same rearrangement, the perfect supercell gains nothing that matters in PBEsol, so the rearrangement is the defect's own, and reaches too far for this cell.", "The study goes on without counting those runs of the defect, so none of the numbers below is settled. That leaves no calculated state at a charge of 0, though one there may be stable. It may lie far lower, so any formation energy below may be far too high, and any charge beyond those that were calculated is a guess. As the Fermi level rises through the gap, the defect's charge goes from 0 to −1, then −2. (0/−1) isn't settled: at a charge of 0, a state that holds its hole may be missing. (−1/−2) lies 1.77 eV above the valence-band top and 2.96 eV below the conduction-band bottom: its hole traps itself on a single O (one with 1 As and 3 Cs neighbours). That comes from the closed shell's own orbital, counted from the band edge, which avoids the self-interaction that spreads such a carrier. This level moves with that edge, so HSE06's shift is no part of its depth. It isn't known whether the defect can turn positive.", "At a charge of −2, its 4 nearest O (at first 2.32 to 2.76 Å away) move by up to 0.4 Å outwards. At a charge of −1 the defect has the trapped hole. 76% of its orbital is on one O, with 18% on another O nearby. The first O's bond to As, of 1.68 Å, lengthens by 0.07 Å, and its 3 bonds to Cs, of 2.98 to 3.21 Å, lengthen by between 0.21 and 0.26 Å. The O moves 0.32 Å relative to those neighbours.", "Formation energy, not settled: 1.03 eV with the Fermi level in mid-gap (3.73 eV or less at the valence-band top and −3.71 eV at the conduction-band bottom), under the conditions of growth that favour the defect most, with a chemical potential, counted from the element at 0 K, of −1.87 eV for Pb, in equilibrium with O₂ gas at 1000 K and 1 bar, solid Pb₃(AsO₄)₂ from the Materials Project and solid Cs₅As₃O₁₀ (structure by analogy). Under the conditions that favour it least, it costs 1.68 eV more. Where the energy is below zero, the defect would form until it had moved the Fermi level.", "At a charge of −1 the defect can capture an electron from the conduction-band bottom, which frees 2.96 eV. Its luminescence isn't settled, since its levels aren't, so these numbers are only for information. The atoms then move, by 6.1 amu^½ Å in mass-weighted distance, and give 1.37 eV to phonons, so the emission peaks at 1.59 eV. Of that relaxation, 0.44 eV is the correction for the cell's size, mostly for the ions' polarisation beyond it. The motion and its forces are only those within the cell. By the forces that set off that motion, the phonons' mean energy is 52 meV, and so the Huang–Rhys factor is 26. That makes the band 0.63 eV wide at half its height in the cold, and 0.72 eV at 300 K. The two states' parabolas cross 0.46 eV up, which is the classical barrier to capture without light. Any error in HSE06's gap passes into these energies.", "At a charge of +2 and 0 at least one starting structure didn't settle, or rearranged the whole cell, and is left out. At a charge of 0 or above, the vacancy's holes can bond the anions around it in many ways. So further starting structures brought those anions together, or moved one towards the empty site. The most promising new structures, if any, were also relaxed in r²SCAN, and count where it finds them clearly lower. A still lower one isn't ruled out.", "These further numbers aren't settled. A state at a charge of 0 isn't counted, since the whole cell rearranged. If it is counted, then by r²SCAN's own states, at 0, −1 and −2, without the trapped one, (0/−2) lies 1.49 eV above the valence-band top, and the metastable (0/−1) lies 1.63 eV above the valence-band top.", "The remaining notes are on the crystal's structure and ground state.", "The crystal lies 18 meV per atom above another structure of this formula, one built by analogy with a form of CsPbPO₄, in space group Pnma."], "on_the_method": {"known_error": "This sort of defect wasn't checked systematically, but donors' levels deeper than 0.1 eV were 0.4 eV from measured ones on average, and anion vacancies' 0.6 eV; formation energies were 0.5 eV off for Schottky and Frenkel pairs, nearly all in halides, and a like calculation of neutral oxygen vacancies was 0.8 eV off."}}, "run_times": {"this_property": ["Our DFT code, r²SCAN single point (14 atoms, 36 k-points): 9 s on 4 vCPUs (Intel Xeon).", "Our DFT code, HSE06 single point with band energies (14 atoms, 3×3×3 k-mesh, bands at 4 k-points): 77 s on 16 vCPUs (Intel Xeon).", "Our DFT code, r²SCAN single point with band energies (14 atoms, 80 k-points, bands at 4 k-points): 16 s on 4 vCPUs (Intel Xeon).", "Our DFT code, r²SCAN DFPT Γ-point phonons, permittivity and Born charges with their ground state (14 atoms, 36 k-points, further k-points of its own for the field's response): 56 s on 16 vCPUs (Intel Xeon).", "pydefect, finite-size charge corrections, 16 runs: 2 to 3 s each on 4 vCPUs, summing to 35 s.", "Its runs, timed or not, include those on the perfect crystal, and any on an element, but not those behind its hull of competing phases."]}}